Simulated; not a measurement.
{"formula": "CaCoSi2O6", "space_group": "C2/c", "property": "infrared spectrum", "method": {"name": "r²SCAN+U (U = 2.3 eV on Co), from the harmonic vibrations at Γ and the Born charges, with those charges from Berry phases, and with the electronic permittivity in HSE06", "program": "dft", "known_error": "In our tests of r²SCAN on 200 measured infrared and Raman lines of 41 crystals, half of the frequencies were within 1.6% and nine in ten within 7%, soft ones worst, but no intensity was compared with a measurement; none of those tests was on a magnet."}, "notes": ["In our tests HSE06's electronic permittivity was 5% below the measured one in MnO, and 7 to 25% below PBEsol+U's in four oxides.", "By symmetry, the optical modes are 14Ag + 16Bg, seen in Raman spectra alone; and 13Au + 14Bu, seen in infrared spectra alone.", "The lines are at their harmonic, transverse frequencies. Stability away from Γ wasn't calculated. Intensities are areas, averaged over directions and for a mole of the formula as it's written. A relative one has the largest as 100, and is null where symmetry forbids the line. Brackets give the direction of the field that is absorbed. Only the main shares of the kinetic energy are given. A line with no motion named may still stretch bonds.", "The remaining notes are on the crystal's structure and ground state.", "In our tests on oxides, the gap in r²SCAN with a U missed measured ones by 0.5 eV on average, and was about as often too wide as too narrow.", "r²SCAN+U can choose the wrong magnetic order, or give one to a crystal that really has none."], "caution": "Some of these results are doubtful; see the notes after them.", "values": {"infrared_active_lines": 27, "strongest_line_cm-1": 864, "its_intensity_km_per_mol": 1078, "total_intensity_km_per_mol": 7110, "highest_polar_longitudinal_frequency_cm-1": 1130, "lines": [{"frequency_cm-1": 109, "symmetry": "Bg", "relative_intensity": null, "raman_active": true, "kinetic_energy": "Ca 67%"}, {"frequency_cm-1": 121, "symmetry": "Bu (⊥ b)", "relative_intensity": 7, "raman_active": false, "kinetic_energy": "Ca 53%, O 25%, Co 19%"}, {"frequency_cm-1": 131, "symmetry": "Ag", "relative_intensity": null, "raman_active": true, "kinetic_energy": "O 71%, Si 28%"}, {"frequency_cm-1": 151, "symmetry": "Bg", "relative_intensity": null, "raman_active": true, "kinetic_energy": "O 65%, Co 16%"}, {"frequency_cm-1": 153, "symmetry": "Bg", "relative_intensity": null, "raman_active": true, "kinetic_energy": "Co 53%, O 19%, Ca 17%"}, {"frequency_cm-1": 156, "symmetry": "Bu (⊥ b)", "relative_intensity": 2, "raman_active": false, "kinetic_energy": "O 63%"}, {"frequency_cm-1": 168, "symmetry": "Ag", "relative_intensity": null, "raman_active": true, "kinetic_energy": "Ca 56%, O 26%, Si 17%"}, {"frequency_cm-1": 177, "symmetry": "Au (∥ b)", "relative_intensity": 5, "raman_active": false, "kinetic_energy": "O 51%, Co 37%"}, {"frequency_cm-1": 186, "symmetry": "Ag", "relative_intensity": null, "raman_active": true, "kinetic_energy": "Co 75%"}, {"frequency_cm-1": 192, "symmetry": "Bg", "relative_intensity": null, "raman_active": true, "kinetic_energy": "Ca 53%, Co 22%, O 19%"}, {"frequency_cm-1": 216, "symmetry": "Au (∥ b)", "relative_intensity": 15, "raman_active": false, "kinetic_energy": "Ca 74%, O 16%"}, {"frequency_cm-1": 231, "symmetry": "Bg", "relative_intensity": null, "raman_active": true, "kinetic_energy": "Co 61%, O 21%"}, {"frequency_cm-1": 231, "symmetry": "Bu (⊥ b)", "relative_intensity": 8, "raman_active": false, "kinetic_energy": "Co 51%, Ca 34%"}, {"frequency_cm-1": 237, "symmetry": "Ag", "relative_intensity": null, "raman_active": true, "kinetic_energy": "O 66%, Si 28%"}, {"frequency_cm-1": 242, "symmetry": "Bu (⊥ b)", "relative_intensity": 20, "raman_active": false, "kinetic_energy": "O 48%, Co 46%"}, {"frequency_cm-1": 264, "symmetry": "Bu (⊥ b)", "relative_intensity": 4, "raman_active": false, "kinetic_energy": "O 73%, Ca 22%"}, {"frequency_cm-1": 278, "symmetry": "Ag", "relative_intensity": null, "raman_active": true, "kinetic_energy": "O 52%, Ca 17%, Co 16%"}, {"frequency_cm-1": 288, "symmetry": "Au (∥ b)", "relative_intensity": 6, "raman_active": false, "kinetic_energy": "O 54%, Co 35%"}, {"frequency_cm-1": 290, "symmetry": "Bg", "relative_intensity": null, "raman_active": true, "kinetic_energy": "O 51%, Ca 28%"}, {"frequency_cm-1": 300, "symmetry": "Bu (⊥ b)", "relative_intensity": 29, "raman_active": false, "kinetic_energy": "O 41%, Ca 40%"}, {"frequency_cm-1": 304, "symmetry": "Au (∥ b)", "relative_intensity": 0, "raman_active": false, "kinetic_energy": "O 87%"}, {"frequency_cm-1": 314, "symmetry": "Bg", "relative_intensity": null, "raman_active": true, "kinetic_energy": "O 80%, Co 18%"}, {"frequency_cm-1": 314, "symmetry": "Ag", "relative_intensity": null, "raman_active": true, "kinetic_energy": "O 86%"}, {"frequency_cm-1": 340, "symmetry": "Ag", "relative_intensity": null, "raman_active": true, "kinetic_energy": "O 86%"}, {"frequency_cm-1": 346, "symmetry": "Bu (⊥ b)", "relative_intensity": 9, "raman_active": false, "kinetic_energy": "O 70%, Si 18%"}, {"frequency_cm-1": 349, "symmetry": "Bg", "relative_intensity": null, "raman_active": true, "kinetic_energy": "O 82%"}, {"frequency_cm-1": 364, "symmetry": "Au (∥ b)", "relative_intensity": 2, "raman_active": false, "kinetic_energy": "O 99%"}, {"frequency_cm-1": 378, "symmetry": "Bg", "relative_intensity": null, "raman_active": true, "kinetic_energy": "O 76%"}, {"frequency_cm-1": 382, "symmetry": "Ag", "relative_intensity": null, "raman_active": true, "kinetic_energy": "O 83%"}, {"frequency_cm-1": 404, "symmetry": "Bu (⊥ b)", "relative_intensity": 4, "raman_active": false, "kinetic_energy": "O 91%"}, {"frequency_cm-1": 411, "symmetry": "Au (∥ b)", "relative_intensity": 7, "raman_active": false, "kinetic_energy": "O 65%, Si 28%"}, {"frequency_cm-1": 436, "symmetry": "Bg", "relative_intensity": null, "raman_active": true, "kinetic_energy": "O 63%, Si 31%"}, {"frequency_cm-1": 443, "symmetry": "Bu (⊥ b)", "relative_intensity": 85, "raman_active": false, "kinetic_energy": "O 68%, Si 30%"}, {"frequency_cm-1": 459, "symmetry": "Au (∥ b)", "relative_intensity": 28, "raman_active": false, "kinetic_energy": "O 72%, Si 25%"}, {"frequency_cm-1": 492, "symmetry": "Bu (⊥ b)", "relative_intensity": 6, "raman_active": false, "kinetic_energy": "O 66%, Si 31%"}, {"frequency_cm-1": 494, "symmetry": "Ag", "relative_intensity": null, "raman_active": true, "kinetic_energy": "O 75%, Si 25%"}, {"frequency_cm-1": 494, "symmetry": "Au (∥ b)", "relative_intensity": 21, "raman_active": false, "kinetic_energy": "O 80%, Si 19%"}, {"frequency_cm-1": 499, "symmetry": "Bg", "relative_intensity": null, "raman_active": true, "kinetic_energy": "O 98%"}, {"frequency_cm-1": 503, "symmetry": "Au (∥ b)", "relative_intensity": 0, "raman_active": false, "kinetic_energy": "O 97%"}, {"frequency_cm-1": 522, "symmetry": "Ag", "relative_intensity": null, "raman_active": true, "kinetic_energy": "O 69%, Si 29%"}, {"frequency_cm-1": 544, "symmetry": "Bg", "relative_intensity": null, "raman_active": true, "kinetic_energy": "O 71%, Si 24%"}, {"frequency_cm-1": 619, "symmetry": "Bu (⊥ b)", "relative_intensity": 16, "raman_active": false, "kinetic_energy": "O 63%, Si 36%"}, {"frequency_cm-1": 658, "symmetry": "Ag", "relative_intensity": null, "raman_active": true, "kinetic_energy": "O 69%, Si 29%"}, {"frequency_cm-1": 676, "symmetry": "Au (∥ b)", "relative_intensity": 4, "raman_active": false, "kinetic_energy": "Si 85%", "motion": "stretches Si–O"}, {"frequency_cm-1": 708, "symmetry": "Bg", "relative_intensity": null, "raman_active": true, "kinetic_energy": "Si 80%, O 19%", "motion": "stretches Si–O"}, {"frequency_cm-1": 864, "symmetry": "Bu (⊥ b)", "relative_intensity": 100, "raman_active": false, "kinetic_energy": "O 80%, Si 20%", "motion": "stretches Si–O"}, {"frequency_cm-1": 865, "symmetry": "Ag", "relative_intensity": null, "raman_active": true, "kinetic_energy": "O 80%, Si 20%", "motion": "stretches Si–O"}, {"frequency_cm-1": 897, "symmetry": "Bg", "relative_intensity": null, "raman_active": true, "kinetic_energy": "O 80%, Si 20%", "motion": "stretches Si–O"}, {"frequency_cm-1": 899, "symmetry": "Au (∥ b)", "relative_intensity": 31, "raman_active": false, "kinetic_energy": "O 80%, Si 20%", "motion": "stretches Si–O"}, {"frequency_cm-1": 952, "symmetry": "Bu (⊥ b)", "relative_intensity": 84, "raman_active": false, "kinetic_energy": "O 65%, Si 35%", "motion": "stretches Si–O"}, {"frequency_cm-1": 960, "symmetry": "Au (∥ b)", "relative_intensity": 35, "raman_active": false, "kinetic_energy": "O 89%", "motion": "stretches Si–O"}, {"frequency_cm-1": 969, "symmetry": "Bg", "relative_intensity": null, "raman_active": true, "kinetic_energy": "O 85%", "motion": "stretches Si–O"}, {"frequency_cm-1": 1009, "symmetry": "Ag", "relative_intensity": null, "raman_active": true, "kinetic_energy": "O 70%, Si 30%", "motion": "stretches Si–O"}, {"frequency_cm-1": 1020, "symmetry": "Ag", "relative_intensity": null, "raman_active": true, "kinetic_energy": "O 54%, Si 46%", "motion": "stretches Si–O"}, {"frequency_cm-1": 1024, "symmetry": "Bg", "relative_intensity": null, "raman_active": true, "kinetic_energy": "O 56%, Si 44%", "motion": "stretches Si–O"}, {"frequency_cm-1": 1033, "symmetry": "Bu (⊥ b)", "relative_intensity": 72, "raman_active": false, "kinetic_energy": "O 57%, Si 43%", "motion": "stretches Si–O"}, {"frequency_cm-1": 1049, "symmetry": "Au (∥ b)", "relative_intensity": 58, "raman_active": false, "kinetic_energy": "O 57%, Si 43%", "motion": "stretches Si–O"}]}, "structure": {"cell": {"a": 9.813, "b": 8.951, "c": 5.262, "beta": 105.63}, "sites": [["Ca", "4e", 0, 0.2017, 0.25], ["Co", "4e", 0, 0.5928, 0.25], ["Si", "8f", 0.2129, 0.0927, 0.768], ["O", "8f", 0.1173, 0.4107, 0.1469], ["O", "8f", 0.1388, 0.249, 0.6766], ["O", "8f", 0.1497, 0.0186, 0.004]], "relaxed_in": "r²SCAN+U (U = 2.3 eV on Co)", "starting_structure": "a measured one from the Crystallography Open Database"}, "ground_state": {"method": "r²SCAN+U", "program": "dft", "energy_above_hull_meV_per_atom": 0, "magnetic_order": "antiferromagnetic"}, "notes_on_the_results": {"notes": ["The second strongest line, at 443 cm⁻¹, is 85% as strong as the strongest, so a small error could make them change places.", "The Born charges, as means over directions and each element's atoms, are 2.46 for Ca, 2.22 for Co, 3.28 for Si and −1.88 for O."]}, "run_times": {"this_property": ["r²SCAN+U finite-difference Γ-point phonons with their ground state (40 atoms, 24 k-points, spin-polarised): 76 min on 16 vCPUs (AMD EPYC).", "r²SCAN+U single point with Berry-phase polarisation, 31 runs (40 atoms, 45 k-points, spin-polarised): 2.1 to 7.2 min each on 16 vCPUs, summing to 2.1 h.", "HSE06 single point (40 atoms, 6 k-points, spin-polarised): 4.1 min on 16 vCPUs (AMD EPYC).", "HSE06 DFPT permittivity and Born charges with their ground state (40 atoms, 6 k-points, spin-polarised): 16 min on 32 vCPUs (AMD EPYC).", "Together these used 64 vCPU-hours."]}}